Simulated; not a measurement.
{"formula": "ZnV2O4", "space_group": "Cm", "property": "magnetic ordering temperature, exchange couplings and magnons", "method": {"name": "r²SCAN linear response, with a classical Monte Carlo", "program": "The DFT code and UppASD 6.0.2"}, "notes": ["These values belong to the calculated collinear order, which may well not be the real one, and another order would have others.", "The spins are turned slightly, with all the electrons free to relax, and the energy is mapped on E = −Σ J e·e over pairs of unit vectors, so a positive J favours parallel spins.", "The response leaves out the U with which the crystal was relaxed.", "The model leaves out anisotropy, which can hold a collinear order against a small gain.", "The Curie–Weiss temperature is much rougher than an ordering temperature, and can have the wrong sign where couplings compete.", "A coupling's neighbours are the number of such pairs that an atom of its first site has, on average.", "With the same couplings, quantum spins S would have mean-field and Curie–Weiss temperatures (S + 1)/S times as large as these classical ones.", "An element's sites are numbered as they come in the structure.", "The remaining notes are on the crystal's structure and ground state.", "In our tests on oxides, the gap in r²SCAN with a U missed measured ones by 0.5 eV on average, and was about as often too wide as too narrow.", "r²SCAN+U can choose the wrong magnetic order, or give one to a crystal that really has none.", "With a U, an order of the d orbitals can distort a crystal far more than it really does."], "structure": {"cell": {"a": 10.318, "b": 5.943, "c": 5.945, "beta": 124.68}, "sites": [["Zn", "2a", 0, 0, 0], ["Zn", "2a", 0.3756, 0, 0.1257], ["V", "2a", 0.376, 0, 0.6326], ["V", "2a", 0.7542, 0, 0.26], ["V", "4b", 0.1278, 0.2474, 0.6302], ["O", "2a", 0.13, 0, 0.8544], ["O", "2a", 0.1337, 0, 0.4024], ["O", "2a", 0.6232, 0, 0.8663], ["O", "2a", 0.6251, 0, 0.3994], ["O", "4b", 0.3646, 0.2336, 0.8563], ["O", "4b", 0.3857, 0.2376, 0.3961]], "relaxed_in": "r²SCAN+U (U = 1 eV on V)", "starting_structure": "a calculated one from the Materials Project"}, "values": {"neel_temperature_K": null, "mean_field_temperature_K": 277, "curie_weiss_temperature_K": -71, "model_keeps_the_order": false, "magnon_bandwidth_meV": null, "mean_spins_with_what_they_induce_μB": {"V2": 1.93, "V1": 1.82, "V3": 1.92}, "chief_couplings": [{"pair": "V3–V3", "distance_Å": 2.94, "neighbours": 1, "spins": "parallel", "J_meV": 6.8}, {"pair": "V3–V3", "distance_Å": 3.0, "neighbours": 1, "spins": "parallel", "J_meV": -1.7}, {"pair": "V3–V3", "distance_Å": 5.95, "neighbours": 2, "spins": "parallel", "J_meV": -1.1}, {"pair": "V3–V3", "distance_Å": 5.95, "neighbours": 2, "spins": "parallel", "J_meV": 0.5}, {"pair": "V3–V3", "distance_Å": 5.95, "neighbours": 4, "spins": "half opposed", "J_meV": 0.0}, {"pair": "V1–V3", "distance_Å": 2.95, "neighbours": 2, "spins": "opposed", "J_meV": -20.5}, {"pair": "V1–V3", "distance_Å": 3.01, "neighbours": 2, "spins": "opposed", "J_meV": -27.3}, {"pair": "V2–V3", "distance_Å": 3.47, "neighbours": 2, "spins": "parallel", "J_meV": 12.9}, {"pair": "V2–V3", "distance_Å": 3.49, "neighbours": 2, "spins": "parallel", "J_meV": 2.1}, {"pair": "V2–V1", "distance_Å": 3.49, "neighbours": 2, "spins": "opposed", "J_meV": 9.3}, {"pair": "V2–V1", "distance_Å": 3.55, "neighbours": 1, "spins": "parallel", "J_meV": 1.5}]}, "measured": ["Measured on ZnV2O4 (spinel, Fd-3m): Curie-Weiss temperature -600 K.", "Measured on ZnV2O4 (spinel, Fd-3m): Curie-Weiss temperature -850 K (approximate, Curie-Weiss fit)."], "ground_state": {"method": "r²SCAN+U", "program": "dft", "energy_above_hull_meV_per_atom": 73, "magnetic_order": "antiferromagnetic"}, "notes_on_the_results": {"notes": ["In this calculation it is an insulator.", "All of one atom's couplings add up to: V2 +13.3, V1 +80.8, V3 +66.5 meV. In such a sum each counts as positive where it favours this order. The model fades them out between 7 and 14 Å, and each sum is of the faded ones, though the chief couplings are given whole. In the model, parallel spins lie 38 meV per spin above this order, with the structure held.", "Cooling periodic samples in UppASD finds nothing that counts as another order, but minimising the model's energy in our own scripts finds a coplanar state, such as a spiral, 0.06 meV per spin below this order. That gain is 0.2% of that state's energy. In that state the V2–V3 pairs at 3.47 Å that are parallel in this order have a mean cosine of +0.89, and the V2–V1 pairs at 3.49 Å that are opposed in this order have a mean cosine of −0.72.", "In a classical Monte Carlo (UppASD) a sample that wasn't shaped for the lower state orders at 100 K, against 277 K in mean field. Since that state isn't the collinear order that was calculated, only the mean-field figure, which is nearly the same for both, is given as a value. In one direction the order has next to no stiffness, so the Monte Carlo's figure depends much on the shape of the sample that was simulated, and isn't given as a value.", "The response is on a k-mesh of 108 points, with a smearing of 0.05 eV.", "The remaining notes are on the crystal's structure and ground state.", "The crystal's structure is within 0.1 Å of space group R3m.", "The crystal's relaxation began in space group R3m with 14 atoms in the primitive cell, and didn't keep that symmetry.", "The crystal lies 73 meV per atom above another structure of this formula, one from the Materials Project in space group I4_1/a."]}, "run_times": {"this_property": ["r²SCAN single point (28 atoms, 64 k-points, spin-polarised, light settings): 29 s on 16 vCPUs (AMD EPYC).", "r²SCAN single point with exchange couplings (28 atoms, 108 k-points, spin-polarised): 9.8 min on 16 vCPUs (Intel Xeon).", "UppASD, classical Heisenberg Monte Carlo temperature scan with the model's ground state (8 spins and 1,266 couplings per cell, supercells of some thousands of spins): 9.1 min on 2 vCPUs (AMD EPYC).", "Together these used 3.0 vCPU-hours."]}}